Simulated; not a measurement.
{"series": "The ions of Zr(OH)X, in the gas", "what_changes": "the ligand X", "about": "These values are gathered from the members' own records, and the series may have further members that aren't given here. A pair of members is compared in the methods that have both. The methods disagree on it if two put it in opposite orders, each by more than any stated margin, and it's otherwise too close to tell if one is within that margin. Signs are counted likewise. A percentage is null where the mean size is within the margin. Agreement between methods doesn't show that they're right.", "quantities": [{"quantity": "the vertical ionisation energy, in eV", "methods_and_checks": ["Single points in PySCF, in a triple-zeta basis with diffuse functions (quadruple zeta for CCSD(T)), on ωB97X-D3(BJ) structures, with a shared spin–orbit shift and, unless the value is vertical, zero-point energy. A member may never have been made. The check that follows covers only the members that are marked as within it. On 24 measured vertical ionisation energies of transition metals' compounds (d⁰ and d¹⁰ halides and oxides, metallocenes and two carbonyls), ωB97M-V is off by a mean of 0.22 eV (2.3%), which passes the limit of 5% that was set beforehand, as do its trends."], "members": [{"member": "ZrCp(OH) (X = Cp)", "ωB97M-V": 5.66, "PBE0-D3(BJ)": 5.82, "r²SCAN-D4": 5.94, "B2GP-PLYP-D3(BJ)": 5.81, "CCSD(T)": 5.89}, {"member": "ZrF(OH) (X = F)", "note": "The lowest state of ZrF(OH)⁺ at the neutral's structure differs from the neutral's by more than one electron's orbital, so a spectrum's first strong band may be another's. The singlet of ZrF(OH) lies too close to its triplet to be sure of its spin.", "ωB97M-V": 6.75, "PBE0-D3(BJ)": 6.93, "r²SCAN-D4": 6.96, "B2GP-PLYP-D3(BJ)": 6.87, "CCSD(T)": 6.94}, {"member": "ZrCl(OH) (X = Cl)", "note": "The lowest state of ZrCl(OH)⁺ at the neutral's structure differs from the neutral's by more than one electron's orbital, so a spectrum's first strong band may be another's. The singlet of ZrCl(OH) lies too close to its triplet to be sure of its spin.", "ωB97M-V": 6.86, "PBE0-D3(BJ)": 7.01, "r²SCAN-D4": 7.05, "B2GP-PLYP-D3(BJ)": 6.96, "CCSD(T)": 7.03}, {"member": "Zr(NMe2)(OH) (X = NMe2, dimethylamido)", "note": "The methods disagree on the spin of Zr(NMe2)(OH): the triplet is lower in PBE0-D3(BJ) and r²SCAN-D4, by up to 0.05 eV. The relaxed Zr(NMe2)(OH) is taken as the singlet in every method. In ωB97M-V, Zr(NMe2)(OH) is a mixture of spins (⟨S²⟩ is 0.56, against 0.00 for a pure singlet), and no energy is corrected for that.", "ωB97M-V": 5.91, "PBE0-D3(BJ)": 5.86, "r²SCAN-D4": 5.83, "B2GP-PLYP-D3(BJ)": 5.88, "CCSD(T)": 6.02}, {"member": "Zr(OH)2 (X = OH, hydroxo)", "note": "The methods disagree on the spin of Zr(OH)2: the singlet is lower in ωB97M-V, by up to 0.05 eV. The relaxed Zr(OH)2 is taken as the triplet in every method. The lowest state of Zr(OH)2⁺ at the neutral's structure differs from the neutral's by more than one electron's orbital, so a spectrum's first strong band may be another's.", "ωB97M-V": 6.29, "PBE0-D3(BJ)": 6.47, "r²SCAN-D4": 6.51, "B2GP-PLYP-D3(BJ)": 6.42, "CCSD(T)": 6.5}], "agreement": {"margin": 0.05, "all methods": {"on_each_member's_sign": {"agree": 5, "disagree": 0}, "on_each_pair's_order": {"agree": 9, "disagree": 1}}, "PBE0-D3(BJ) against ωB97M-V": {"on_each_member's_sign": {"agree": 5, "disagree": 0}, "on_each_pair's_order": {"agree": 9, "disagree": 0, "too_close_to_tell": 1}, "mean_difference": 0.124, "mean_absolute_difference_as_percent_of_the_mean_size": 2.3, "mean_absolute_difference_in_changes_between_members_as_percent_of_their_mean_size": 15.1}, "r²SCAN-D4 against ωB97M-V": {"on_each_member's_sign": {"agree": 5, "disagree": 0}, "on_each_pair's_order": {"agree": 9, "disagree": 1}, "mean_difference": 0.164, "mean_absolute_difference_as_percent_of_the_mean_size": 3.1, "mean_absolute_difference_in_changes_between_members_as_percent_of_their_mean_size": 23.1}, "B2GP-PLYP-D3(BJ) against ωB97M-V": {"on_each_member's_sign": {"agree": 5, "disagree": 0}, "on_each_pair's_order": {"agree": 10, "disagree": 0}, "mean_difference": 0.094, "mean_absolute_difference_as_percent_of_the_mean_size": 1.7, "mean_absolute_difference_in_changes_between_members_as_percent_of_their_mean_size": 12.0}, "CCSD(T) against ωB97M-V": {"on_each_member's_sign": {"agree": 5, "disagree": 0}, "on_each_pair's_order": {"agree": 10, "disagree": 0}, "mean_difference": 0.182, "mean_absolute_difference_as_percent_of_the_mean_size": 2.9, "mean_absolute_difference_in_changes_between_members_as_percent_of_their_mean_size": 8.6}}}, {"quantity": "the adiabatic ionisation energy, in eV", "methods_and_checks": ["Single points in PySCF, in a triple-zeta basis with diffuse functions (quadruple zeta for CCSD(T)), on ωB97X-D3(BJ) structures, with a shared spin–orbit shift and, unless the value is vertical, zero-point energy. A member may never have been made. Each ion has the lowest form that any start reached. Other isomers weren't searched for, and may lie lower. The check that follows covers only the members that are marked as within it. On 23 measured adiabatic ionisation energies of transition metals' compounds (small oxides, carbonyls, Cp compounds and three monofluorides), ωB97M-V is off by a mean of 0.22 eV (2.9%), which passes the limit of 5% that was set beforehand, as do its trends."], "members": [{"member": "ZrCp(OH) (X = Cp)", "ωB97M-V": 5.64, "PBE0-D3(BJ)": 5.78, "r²SCAN-D4": 5.9, "B2GP-PLYP-D3(BJ)": 5.79, "CCSD(T)": 5.86}, {"member": "ZrF(OH) (X = F)", "note": "The singlet of ZrF(OH) lies too close to its triplet to be sure of its spin.", "ωB97M-V": 6.58, "PBE0-D3(BJ)": 6.67, "r²SCAN-D4": 6.65, "B2GP-PLYP-D3(BJ)": 6.66, "CCSD(T)": 6.68}, {"member": "ZrCl(OH) (X = Cl)", "note": "The singlet of ZrCl(OH) lies too close to its triplet to be sure of its spin.", "ωB97M-V": 6.64, "PBE0-D3(BJ)": 6.69, "r²SCAN-D4": 6.67, "B2GP-PLYP-D3(BJ)": 6.69, "CCSD(T)": 6.72}, {"member": "Zr(NMe2)(OH) (X = NMe2, dimethylamido)", "note": "The methods disagree on the spin of Zr(NMe2)(OH): the triplet is lower in PBE0-D3(BJ) and r²SCAN-D4, by up to 0.05 eV. The relaxed Zr(NMe2)(OH) is taken as the singlet in every method. In ωB97M-V, Zr(NMe2)(OH) is a mixture of spins (⟨S²⟩ is 0.56, against 0.00 for a pure singlet), and no energy is corrected for that.", "ωB97M-V": 5.66, "PBE0-D3(BJ)": 5.58, "r²SCAN-D4": 5.55, "B2GP-PLYP-D3(BJ)": 5.56, "CCSD(T)": 5.69}, {"member": "Zr(OH)2 (X = OH, hydroxo)", "note": "The methods disagree on the spin of Zr(OH)2: the singlet is lower in ωB97M-V, by up to 0.05 eV. The relaxed Zr(OH)2 is taken as the triplet in every method.", "ωB97M-V": 6.05, "PBE0-D3(BJ)": 6.12, "r²SCAN-D4": 6.11, "B2GP-PLYP-D3(BJ)": 6.12, "CCSD(T)": 6.15}], "agreement": {"margin": 0.05, "all methods": {"on_each_member's_sign": {"agree": 5, "disagree": 0}, "on_each_pair's_order": {"agree": 8, "disagree": 0, "too_close_to_tell": 2}}, "PBE0-D3(BJ) against ωB97M-V": {"on_each_member's_sign": {"agree": 5, "disagree": 0}, "on_each_pair's_order": {"agree": 8, "disagree": 0, "too_close_to_tell": 2}, "mean_difference": 0.054, "mean_absolute_difference_as_percent_of_the_mean_size": 1.4, "mean_absolute_difference_in_changes_between_members_as_percent_of_their_mean_size": 16.4}, "r²SCAN-D4 against ωB97M-V": {"on_each_member's_sign": {"agree": 5, "disagree": 0}, "on_each_pair's_order": {"agree": 8, "disagree": 0, "too_close_to_tell": 2}, "mean_difference": 0.062, "mean_absolute_difference_as_percent_of_the_mean_size": 1.7, "mean_absolute_difference_in_changes_between_members_as_percent_of_their_mean_size": 26.7}, "B2GP-PLYP-D3(BJ) against ωB97M-V": {"on_each_member's_sign": {"agree": 5, "disagree": 0}, "on_each_pair's_order": {"agree": 8, "disagree": 0, "too_close_to_tell": 2}, "mean_difference": 0.05, "mean_absolute_difference_as_percent_of_the_mean_size": 1.5, "mean_absolute_difference_in_changes_between_members_as_percent_of_their_mean_size": 18.2}, "CCSD(T) against ωB97M-V": {"on_each_member's_sign": {"agree": 5, "disagree": 0}, "on_each_pair's_order": {"agree": 8, "disagree": 0, "too_close_to_tell": 2}, "mean_difference": 0.106, "mean_absolute_difference_as_percent_of_the_mean_size": 1.7, "mean_absolute_difference_in_changes_between_members_as_percent_of_their_mean_size": 13.7}}}, {"quantity": "the adiabatic electron affinity, in eV", "methods_and_checks": ["Single points in PySCF, in a triple-zeta basis with diffuse functions (quadruple zeta for CCSD(T)), on ωB97X-D3(BJ) structures, with a shared spin–orbit shift and, unless the value is vertical, zero-point energy. A member may never have been made. Each ion has the lowest form that any start reached. Other isomers weren't searched for, and may lie lower. The check that follows covers only the members that are marked as within it. On 36 measured adiabatic electron affinities of transition metals' compounds (mostly oxides and carbonyls, with only two halides), ωB97M-V is off by a mean of 0.20 eV (9.8%), which passes the limit of 12% that was set beforehand, as do its trends."], "members": [{"member": "ZrCp(OH) (X = Cp)", "note": "The methods disagree on the spin of ZrCp(OH)⁻: the doublet is lower in ωB97M-V, by up to 0.18 eV. The relaxed ZrCp(OH)⁻ is taken as the quartet in every method.", "ωB97M-V": 0.2, "PBE0-D3(BJ)": 0.36, "r²SCAN-D4": 0.4, "B2GP-PLYP-D3(BJ)": 0.2, "CCSD(T)": 0.3}, {"member": "ZrF(OH) (X = F)", "note": "The singlet of ZrF(OH) lies too close to its triplet to be sure of its spin.", "ωB97M-V": 0.88, "PBE0-D3(BJ)": 0.67, "r²SCAN-D4": 0.65, "B2GP-PLYP-D3(BJ)": 0.83, "CCSD(T)": 0.96}, {"member": "ZrCl(OH) (X = Cl)", "note": "The singlet of ZrCl(OH) lies too close to its triplet to be sure of its spin.", "ωB97M-V": 1.09, "PBE0-D3(BJ)": 0.84, "r²SCAN-D4": 0.85, "B2GP-PLYP-D3(BJ)": 1.03, "CCSD(T)": 1.15}, {"member": "Zr(NMe2)(OH) (X = NMe2, dimethylamido)", "note": "The methods disagree on the spin of Zr(NMe2)(OH): the triplet is lower in PBE0-D3(BJ) and r²SCAN-D4, by up to 0.05 eV. The relaxed Zr(NMe2)(OH) is taken as the singlet in every method. In ωB97M-V, Zr(NMe2)(OH) is a mixture of spins (⟨S²⟩ is 0.56, against 0.00 for a pure singlet), and no energy is corrected for that. Its own record has more doubts.", "ωB97M-V": 0.47, "PBE0-D3(BJ)": 0.45, "r²SCAN-D4": 0.4, "B2GP-PLYP-D3(BJ)": 0.48, "CCSD(T)": 0.57}, {"member": "Zr(OH)2 (X = OH, hydroxo)", "note": "The methods disagree on the spin of Zr(OH)2: the singlet is lower in ωB97M-V, by up to 0.05 eV. The relaxed Zr(OH)2 is taken as the triplet in every method.", "ωB97M-V": 0.65, "PBE0-D3(BJ)": 0.45, "r²SCAN-D4": 0.41, "B2GP-PLYP-D3(BJ)": 0.59, "CCSD(T)": 0.73}], "agreement": {"margin": 0.05, "all methods": {"on_each_member's_sign": {"agree": 5, "disagree": 0}, "on_each_pair's_order": {"agree": 7, "disagree": 0, "too_close_to_tell": 3}}, "PBE0-D3(BJ) against ωB97M-V": {"on_each_member's_sign": {"agree": 5, "disagree": 0}, "on_each_pair's_order": {"agree": 9, "disagree": 0, "too_close_to_tell": 1}, "mean_difference": -0.104, "mean_absolute_difference_as_percent_of_the_mean_size": 25.5, "mean_absolute_difference_in_changes_between_members_as_percent_of_their_mean_size": 46.1}, "r²SCAN-D4 against ωB97M-V": {"on_each_member's_sign": {"agree": 5, "disagree": 0}, "on_each_pair's_order": {"agree": 7, "disagree": 0, "too_close_to_tell": 3}, "mean_difference": -0.116, "mean_absolute_difference_as_percent_of_the_mean_size": 29.8, "mean_absolute_difference_in_changes_between_members_as_percent_of_their_mean_size": 47.9}, "B2GP-PLYP-D3(BJ) against ωB97M-V": {"on_each_member's_sign": {"agree": 5, "disagree": 0}, "on_each_pair's_order": {"agree": 10, "disagree": 0}, "mean_difference": -0.032, "mean_absolute_difference_as_percent_of_the_mean_size": 5.5, "mean_absolute_difference_in_changes_between_members_as_percent_of_their_mean_size": 9.1}, "CCSD(T) against ωB97M-V": {"on_each_member's_sign": {"agree": 5, "disagree": 0}, "on_each_pair's_order": {"agree": 10, "disagree": 0}, "mean_difference": 0.084, "mean_absolute_difference_as_percent_of_the_mean_size": 12.8, "mean_absolute_difference_in_changes_between_members_as_percent_of_their_mean_size": 4.6}}}, {"quantity": "the peak of the total cross section for ionisation by electrons, in Å²", "methods_and_checks": ["The binary-encounter-Bethe (BEB) model, on PySCF's Hartree–Fock orbitals with its threshold moved to DFT's ionisation energy, or on G₀W₀'s levels from ωB97X-D3(BJ). Both have core potentials beyond Ne. On 1 measured peak cross section of a transition metal's compound, BEB on Hartree–Fock's levels is off by 0.30 Å² (2.0%), but that is too few to judge."], "members": [{"member": "ZrCp(OH) (X = Cp)", "BEB on Hartree–Fock's levels": 18.0, "BEB on G₀W₀'s levels": 20.6}, {"member": "ZrF(OH) (X = F)", "note": "The singlet of ZrF(OH) lies too close to its triplet to be sure of its spin.", "BEB on Hartree–Fock's levels": 7.47, "BEB on G₀W₀'s levels": 8.82}, {"member": "ZrCl(OH) (X = Cl)", "note": "The singlet of ZrCl(OH) lies too close to its triplet to be sure of its spin.", "BEB on Hartree–Fock's levels": 9.97, "BEB on G₀W₀'s levels": 11.4}, {"member": "Zr(NMe2)(OH) (X = NMe2, dimethylamido)", "note": "The methods disagree on the spin of Zr(NMe2)(OH): the triplet is lower in PBE0-D3(BJ) and r²SCAN-D4, by up to 0.05 eV. The relaxed Zr(NMe2)(OH) is taken as the singlet in every method. In ωB97M-V, Zr(NMe2)(OH) is a mixture of spins (⟨S²⟩ is 0.56, against 0.00 for a pure singlet), and no energy is corrected for that.", "BEB on Hartree–Fock's levels": 14.8, "BEB on G₀W₀'s levels": 17.2}, {"member": "Zr(OH)2 (X = OH, hydroxo)", "note": "The methods disagree on the spin of Zr(OH)2: the singlet is lower in ωB97M-V, by up to 0.05 eV. The relaxed Zr(OH)2 is taken as the triplet in every method.", "BEB on Hartree–Fock's levels": 8.77, "BEB on G₀W₀'s levels": 10.3}], "agreement": {"BEB on G₀W₀'s levels against BEB on Hartree–Fock's levels": {"on_each_member's_sign": {"agree": 5, "disagree": 0}, "on_each_pair's_order": {"agree": 10, "disagree": 0}, "mean_difference": 1.86, "mean_absolute_difference_as_percent_of_the_mean_size": 15.8, "mean_absolute_difference_in_changes_between_members_as_percent_of_their_mean_size": 12.8}}}, {"quantity": "the mean static electronic polarisability, in Å³", "methods_and_checks": ["ωB97M-V without its VV10 term, in PySCF, with all electrons in x2c-TZVPPall and diffuse functions. The polarisability is the electronic part alone, from the dipole in small static fields. The check that follows covers only the members that are marked as within it. On 16 measured polarisabilities (of hydrides, halides, three metallocenes and OsO4), ωB97M-V is off by a mean of 0.31 Å³ (3.6%), which passes the limit of 6% that was set beforehand, as do its trends."], "members": [{"member": "ZrCp(OH) (X = Cp)", "ωB97M-V": 17.8}, {"member": "ZrF(OH) (X = F)", "note": "The singlet of ZrF(OH) lies too close to its triplet to be sure of its spin.", "ωB97M-V": 12.6}, {"member": "ZrCl(OH) (X = Cl)", "note": "The singlet of ZrCl(OH) lies too close to its triplet to be sure of its spin.", "ωB97M-V": 13.7}, {"member": "Zr(NMe2)(OH) (X = NMe2, dimethylamido)", "note": "The methods disagree on the spin of Zr(NMe2)(OH): the triplet is lower in PBE0-D3(BJ) and r²SCAN-D4, by up to 0.05 eV. The relaxed Zr(NMe2)(OH) is taken as the singlet in every method. In ωB97M-V, Zr(NMe2)(OH) is a mixture of spins (⟨S²⟩ is 0.56, against 0.00 for a pure singlet), and no energy is corrected for that.", "ωB97M-V": 18.0}, {"member": "Zr(OH)2 (X = OH, hydroxo)", "note": "The methods disagree on the spin of Zr(OH)2: the singlet is lower in ωB97M-V, by up to 0.05 eV. The relaxed Zr(OH)2 is taken as the triplet in every method.", "ωB97M-V": 13.6}]}]}